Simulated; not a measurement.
{"formula": "Tl6SI4", "space_group": "P4/mnc", "property": "an insulator's quasiparticle gap, as photoemission measures it", "method": {"name": "G₀W₀, starting from the crystal as relaxed in r²SCAN+rVV10", "program": "dft", "settings": {"start": "PBE"}, "as_run": ["G₀W₀ from PBE, by the DFT code, on the structure that r²SCAN+rVV10 relaxed in the DFT code, with the screening's full dependence on frequency and without spin–orbit coupling or phonons."], "by_quantity": ["band gap, least direct gap: G₀W₀ from PBE"], "in_general": "One step of many-body perturbation theory corrects a starting functional's band edges for screened exchange and correlation. Excitons, phonons and spin–orbit coupling, which usually lower absorption edges, are left out. Started from r²SCAN it averaged 0.1 eV above 24 simple solids' measured gaps, and started from HSE06 0.3, scattering by 0.2. From r²SCAN, shallow filled d levels left gaps too narrow, by 1.4 eV in CuCl and 0.5 in ZnO, probably partly because our basis is incomplete. The DFT code calculates the quasiparticle levels. Our own scripts extrapolate them in plane waves and k-points, interpolate the corrections onto the crystal's denser bands, and for heavy atoms may estimate spin–orbit coupling from its effect in r²SCAN.", "caveats": ["One step of GW depends on its start. From PBE it usually leaves gaps too narrow, most with shallow filled d levels, or where it more than doubles PBE's gap."]}, "notes": ["G₀W₀ from PBE, by the DFT code, on the structure that r²SCAN+rVV10 relaxed in the DFT code, with the screening's full dependence on frequency and without spin–orbit coupling or phonons."], "values": {"band_gap_by_G₀W₀_from_PBE_in_eV": 2.41, "least_direct_gap_by_G₀W₀_from_PBE_in_eV": 2.41, "excess_of_the_least_direct_gap_over_the_band_gap_by_G₀W₀_from_PBE_in_eV": 0}, "structure": {"cell": {"a": 9.123, "c": 9.635}, "sites": [["Tl", "4e", 0, 0, 0.2999], ["Tl", "8h", 0.1086, 0.3106, 0], ["S", "2a", 0, 0, 0], ["I", "8g", 0.1623, 0.6623, 0.25]], "relaxed_in": "r²SCAN+rVV10", "starting_structure": "a measured one from the Crystallography Open Database"}, "notes_on_the_results": {"notes": ["Band gap by G₀W₀: 2.41 eV, direct, at Γ.", "In PBE, G₀W₀'s two edge states lie 1.49 eV apart. With bare exact exchange in place of PBE's exchange and correlation they would lie 6.4 eV apart, so screening takes back 4.0 eV. The quasiparticles' weights Z are 0.76 at the top and 0.79 at the bottom.", "Convergence: 8 k-points, with the screening and the empty bands cut off at 100 eV, give an unconverged 2.13 eV. Extrapolating the mesh, from 4 and 8 points, changes that by +0.03 eV. Extrapolating the basis, by runs with harder PAW files and cutoffs of up to 260 eV on a coarser mesh, and by a remainder that is fitted to higher cutoffs in small cells, changes it by +0.25 eV. The numerical error is about ±0.06 eV, mostly from the basis.", "Spin–orbit coupling narrows r²SCAN's gap by 0.24 eV."], "on_the_method": {"caveats": ["The numerical error is about ±0.06 eV, mostly from the basis."], "uncertainty_of_the_calculation": {"band gap": "0.06 eV"}}}, "run_times": {"this_calculation": ["G₀W₀@PBE quasiparticle energies with their ground state, 4 runs (22 atoms): from 3.0 min (1 k-point, 2,159 bands, 105 eV screening cutoff) to 21 min (8 k-points, 1,973 bands, 100 eV screening cutoff) on 16 vCPUs, summing to 52 min.", "G₀W₀@PBE quasiparticle energies with their ground state (22 atoms, 1 k-point, 1,973 bands, 100 eV screening cutoff): 3.0 min on 4 vCPUs (AMD EPYC).", "G₀W₀@PBE quasiparticle energies with their ground state (22 atoms, 1 k-point, 7,833 bands, 260 eV screening cutoff): 39 min on 60 vCPUs (AMD EPYC).", "r²SCAN+rVV10 single point with band energies (22 atoms, 3×3×3 k-mesh, bands at 1 k-point): 10 s on 4 vCPUs (AMD EPYC).", "r²SCAN single point, 2 runs (22 atoms): 11 s (3×3×3 k-mesh) and 16 s (54 k-points) on 4 vCPUs (AMD EPYC).", "r²SCAN single point with band energies (22 atoms, 3×3×3 k-mesh, bands at 52 k-points): 24 s on 16 vCPUs (Intel Xeon).", "r²SCAN single point with band energies (22 atoms, 3×3×3 k-mesh, bands at 5 k-points): 11 s on 4 vCPUs (AMD EPYC).", "r²SCAN+SOC single point with band energies (22 atoms, 3×3×3 k-mesh, with a search for the band edges over many further k-points): 33 s on 16 vCPUs (Intel Xeon).", "Together these used 53 vCPU-hours."]}}